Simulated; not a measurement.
{"material": "Pnma YScO₃(001) on Fm-3m Al(110)", "what": "A dielectric film's permittivity, and the inverse capacitance of its ideal interface, calculated in r²SCAN+rVV10", "check_against_measurements": "The interface capacitance from this method failed its check against measurements, so it is only an ideal, abrupt interface's and shouldn't be taken for a real device's. On six measured capacitors it did worse than guessing, being about 60 m²/F too low for two of amorphous Al₂O₃, for which sapphire stood in, and from 7 too low to 9 too high for the others. The permittivities were far better than guessing, but also missed the bars that were set beforehand: the static one through a few crystals with soft modes, and the electronic one narrowly.", "cell": {"method": "Both lattices are from r²SCAN+rVV10 in VASP, and the electrode is strained to fit the film. This is the pair's smallest fit, whose faces needn't be those that would grow. The learned potential PET-MAD, with D3's dispersion, relaxed 32 placings and chose the endings and how the two lie. r²SCAN+rVV10 in our DFT code then relaxed the stack to 0.01 eV/Å, within any symmetry that it nearly had, and with the electrode's last 3 Å held where that potential left it. The DFT runs have no spin. It wasn't searched for unstable modes, and nothing tests whether the two would react.", "film": {"bulk_lattice_lengths_A": [5.715, 7.888, 5.417], "atoms": 90, "thickness_between_outer_atoms_A": 23.3, "plane_at_the_interface_before_relaxing": "3 O"}, "electrode": {"bulk_lattice_lengths_A": [3.978, 3.978, 3.978], "atoms": 28, "thickness_between_outer_atoms_A": 8.5, "plane_at_the_interface_before_relaxing": "4 Al", "strain_in_the_plane": "+1.6% and −0.8%"}, "shortest_distance_across": "1.78 Å, from the electrode's Al to the film's O"}, "definitions": "The permittivity is along the film's normal. For a film of thickness t, 1/C per area is t/(ε ε₀) plus this one interface's inverse capacitance, and a capacitor's other interface adds its own. t counts from where the film would begin if all its atoms had the density of its middle, and each Å by which that plane is moved into the film adds 11.29/ε m²/F. A negative value only means that the film acts thinner than t. The added oxide thickness is the same quantity in Å of SiO₂. The electrode's imperfect screening is included. A small part of that, the Fermi level's rise within its bands, was worked out from its levels outside the program. Here t counts from 1.35 Å above the electrode's highest atom. Our DFT code's own output counts t from the input's dielectric_boundary, midway between the two sides, and lacks that small part, so it prints another value.", "with_relaxed_ions": {"method": "r²SCAN+rVV10, on 5×4 k-points with 0.15 eV of Gaussian smearing. A charged sheet over the film draws in 3×10¹² electrons per cm², and the values come from a straight line through the potential's change in the film. The ions relax in its field, at 0 K, with the film free along its normal and in shear but clamped in its plane. Constant forces cancel those that the first relaxation left.", "program": "Our DFT code (PAW, 500 eV)", "known_error": "The permittivity was a median of 4% from measurements at room temperature, on 39 crystals, but four of the five measured above 30 came out 18 to 110% too high. The inverse capacitance failed its check, and in trials on about 40 stacks a thicker film, a tighter relaxation or an electrode's finer k-mesh moved it by up to 0.8 m²/F, but for one that then fell into another structure.", "warnings": ["Some of these results are doubtful; see the notes after them."], "errors_from_the_lines_bend_and_any_leak_alone": {"permittivity": 2.0, "inverse_capacitance_m2_per_F": 0.4}, "static_permittivity": 23.8, "inverse_interface_capacitance_m2_per_F": 0.6, "added_oxide_thickness_A": 0.2, "notes_on_the_results": {"warnings": ["The gate stack's results may be inaccurate because the permittivity varies by 6.8% near the middle of the film. Use a thicker film of one material."]}}, "with_frozen_ions": {"method": "r²SCAN+rVV10, on 5×4 k-points with 0.15 eV of Gaussian smearing. A charged sheet over the film draws in 3×10¹² electrons per cm², and the values come from a straight line through the potential's change in the film. The ions are frozen.", "program": "Our DFT code (PAW, 500 eV)", "known_error": "The permittivity was 5% too high on average, against 36 measured crystals. This inverse capacitance wasn't compared with measurements. A k-mesh twice as fine moved it by up to 0.3 m²/F on ten electrodes. VASP repeated it within 0.5 on five of the six stacks that had a value in both codes.", "errors_from_the_lines_bend_and_any_leak_alone": {"permittivity": 0.005, "inverse_capacitance_m2_per_F": 0.03}, "electronic_permittivity": 4.43, "inverse_interface_capacitance_m2_per_F": 0.4, "added_oxide_thickness_A": 0.1}, "bulk_crystal": {"method": "The dielectric response of the film's bulk crystal in r²SCAN+rVV10, along the film's normal, at 0 K and in a fixed cell", "program": "our DFT code", "known_error": "Against measurements, the electronic value was 5% too high on average (41 crystals). The static one was a median of 5% off (43), but up to 60% too high where a mode is soft, and over three times too high in rutile.", "warnings": ["Some of these results are doubtful; see the notes after them."], "pressure_at_this_lattice_GPa": -0.9, "static_permittivity": 23.9, "electronic_permittivity": 4.44, "notes_on_the_results": {"warnings": ["The static dielectric tensor may be off by 0.1% because a polar mode is soft. Rerun with .accuracy('high') and without any SCF tolerance, then compare the two tensors."]}}, "structure": {"about": "As relaxed above. The first 90 atoms are the film's.", "cell_in_the_plane_A": [[5.715, 0.0], [0.0, 7.888]], "symbols": "O O O Y Sc Sc Y O O O O O O Y Sc Sc Y O O O O O O Y Sc Sc Y O O O O O O Y Sc Sc Y O O O O O O Y Sc Sc Y O O O O O O Y Sc Sc Y O O O O O O Y Sc Sc Y O O O O O O Y Sc Sc Y O O O O O O Y Sc Sc Y O O O Al Al Al Al Al Al Al Al Al Al Al Al Al Al Al Al Al Al Al Al Al Al Al Al Al Al Al Al", "positions_A": "2.10 3.76 39.57; 2.10 0.19 39.57; 0.35 5.92 39.30; 3.10 1.97 38.86; 0.24 7.85 38.78; 0.24 3.98 38.78; 2.62 5.92 38.83; 5.37 1.97 38.53; 4.08 4.49 37.74; 4.08 7.35 37.74; 1.10 4.37 37.03; 1.10 7.46 37.03; 2.55 1.97 36.79; 5.37 5.92 36.26; 2.92 7.87 36.09; 2.92 3.96 36.09; 0.42 1.97 35.98; 3.21 5.92 35.39; 4.63 3.38 35.06; 4.63 0.57 35.06; 1.78 3.39 34.43; 1.78 0.55 34.43; 0.35 5.92 34.10; 3.26 1.97 33.50; 0.03 -0.01 33.40; 0.03 3.95 33.40; 2.51 5.92 33.28; 5.43 1.97 32.69; 3.99 4.47 32.37; 3.99 7.36 32.37; 1.14 4.48 31.73; 1.14 7.35 31.73; 2.57 1.97 31.38; 5.38 5.92 30.80; 2.89 0.00 30.70; 2.89 3.94 30.70; 0.40 1.97 30.59; 3.21 5.92 30.00; 4.64 3.42 29.67; 4.64 0.53 29.67; 1.79 3.42 29.02; 1.79 0.53 29.02; 0.35 5.92 28.69; 3.25 1.97 28.10; 0.03 0.00 28.00; 0.03 3.94 28.00; 2.52 5.92 27.89; 5.42 1.97 27.30; 3.99 4.47 26.97; 3.99 7.36 26.97; 1.13 4.47 26.32; 1.13 7.36 26.32; 2.56 1.97 26.00; 5.37 5.92 25.41; 2.88 0.00 25.30; 2.88 3.94 25.30; 0.39 1.97 25.19; 3.20 5.92 24.62; 4.63 3.40 24.26; 4.63 0.54 24.26; 1.77 3.40 23.63; 1.77 0.54 23.63; 0.33 5.92 23.30; 3.25 1.97 22.71; 0.03 0.00 22.59; 0.03 3.95 22.59; 2.51 5.92 22.49; 5.42 1.97 21.87; 3.97 4.48 21.60; 3.97 7.35 21.60; 1.19 4.50 20.95; 1.19 7.34 20.95; 2.57 1.97 20.54; 5.37 5.92 20.00; 2.90 0.01 19.90; 2.90 3.93 19.90; 0.38 1.97 19.78; 3.17 5.92 19.17; 4.83 3.71 19.13; 4.83 0.23 19.13; 1.80 3.44 18.11; 1.80 0.50 18.11; 0.36 5.92 17.73; 2.93 1.97 16.81; 5.61 0.03 17.32; 5.61 3.92 17.32; 2.52 5.92 17.14; 5.12 1.97 17.07; 3.82 4.26 16.26; 3.82 7.57 16.26; 1.07 7.89 6.00; 2.50 1.97 7.32; 1.07 3.94 8.78; 2.50 1.97 10.20; 1.09 3.90 11.65; 2.58 1.97 13.29; 1.09 3.99 14.38; 1.07 3.94 6.00; 2.50 5.92 7.32; 1.07 7.89 8.78; 2.49 5.92 10.21; 1.09 0.05 11.65; 2.52 5.92 13.06; 1.09 7.84 14.38; 3.92 7.89 6.00; 5.35 1.97 7.32; 3.92 3.94 8.78; 5.36 1.97 10.21; 3.92 3.90 11.62; 5.32 1.97 13.20; 3.98 4.09 14.50; 3.92 3.94 6.00; 5.35 5.92 7.32; 3.92 7.89 8.78; 5.36 5.92 10.20; 3.92 0.04 11.62; 5.35 5.92 13.01; 3.98 7.74 14.50"}, "run_times": ["structure search with the learned potential PET-MAD and D3 (118 atoms): 229 s on 16 vCPUs (Intel Xeon).", "r²SCAN+rVV10 relaxation of the stack in our DFT code (118 atoms): 274 s on 16 vCPUs (AMD EPYC).", "r²SCAN+rVV10 gating of the stack with frozen ions in our DFT code (118 atoms): 462 s on 16 vCPUs (AMD EPYC).", "r²SCAN+rVV10 gating of the stack with relaxed ions in our DFT code (118 atoms): 1,083 s on 32 vCPUs (AMD EPYC).", "r²SCAN+rVV10 dielectric response of the bulk crystal in our DFT code (20 atoms): 73 s on 16 vCPUs (AMD EPYC)."]}